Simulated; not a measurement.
{"formula": "HgCd3Te4", "space_group": "P-4m2", "property": "point defect", "of": {"defect": "interstitial H"}, "method": {"name": "r²SCAN+rVV10 supercell at one k-point, searched from several starting structures in PBEsol, corrected for its size, and set against HSE06's band edges", "program": "VASP 6.6.1, with our DFT code for the band edges and the permittivity, and pydefect 0.10.1 for the correction", "known_error": "Hydrogen's levels were 0.07 eV from measured ones on average in eight semiconductors; formation energies were 0.5 eV off for Schottky and Frenkel pairs, nearly all in halides, and a like calculation of neutral oxygen vacancies was 0.8 eV off."}, "notes": ["Charges from +1 to −3 were calculated, in a supercell of 48 atoms whose images lie 10.3 Å apart. There, at one mean-value k-point, away from Γ, VASP relaxed 17 defect structures with PBEsol, and then, with r²SCAN+rVV10, the best at each charge that the defect held. A relaxation stops, often at its first step in the second functional, once it is predicted to gain under 4 meV more in the first or 8 meV in the second, and that gain is counted. One that runs out of steps may have up to 50 meV left. The size correction (after Kumagai and Oba) uses a static permittivity of 12.3 to 13.4 by axis.", "H₂ is taken as no richer than at 1000 K and 1 bar, and all else is at 0 K.", "The remaining notes are on the crystal's structure and ground state.", "The ground state's two gaps alone don't show whether spin–orbit coupling has inverted the bands.", "Without spin–orbit coupling, a narrow gap in r²SCAN+rVV10 of a compound of Sb, Te, Hg or Tl can be too wide as well as too narrow.", "With spin–orbit coupling a gap in r²SCAN+rVV10 is usually too narrow, unless the bands are inverted, so it needn't be nearer the real one than the gap without."], "caution": "Some of these results are doubtful; see the notes after them.", "structure": {"cell": {"a": 4.611, "c": 13.03}, "sites": [["Hg", "1a", 0, 0, 0], ["Cd", "1d", 0, 0, 0.5], ["Cd", "2f", 0.5, 0.5, 0.2501], ["Te", "2g", 0, 0.5, 0.1256], ["Te", "2g", 0, 0.5, 0.625]], "relaxed_in": "r²SCAN+rVV10", "starting_structure": "a calculated one from the Alexandria database"}, "values": {"host_band_gap_eV": 1.11, "stable_charges": [1, -1], "further_charges_may_be_stable": true, "transition_levels": [{"charges": "+1/-1", "above_valence_band_eV": 1.09, "below_conduction_band_eV": 0.02}], "formation_energy_with_fermi_level_at_valence_band_top_eV": {"+1": 0.94, "-1": 3.12}, "formation_energy_with_fermi_level_in_mid_gap_eV": 1.5, "growth_for_these_energies": {"favours_the_defect": "most", "chemical_potentials_from_elements_at_0_K_eV": {"H": -0.71}, "in_equilibrium_with": ["H₂ gas at 1000 K and 1 bar"]}}, "ground_state": {"method": "r²SCAN+rVV10", "program": "our DFT code", "energy_above_hull_meV_per_atom": 3, "magnetic_order": "none"}, "notes_on_the_results": {"notes": ["Aligned by the mean electrostatic potential, HSE06's valence-band top lies 0.22 eV below r²SCAN+rVV10's, and its conduction-band bottom 0.20 eV above r²SCAN+rVV10's, whose gap is 0.70 eV with the supercell's settings. These values leave out spin–orbit coupling, which narrows the ground state's gap by 0.25 eV. Unless it is said below, a deep level stays put while those edges move, so its depth changes by that edge's shift.", "The level (+1/−1) takes more than one electron at once, but there the charge 0 lies 0.02 eV higher by a hydrogen-like estimate, so near that a negative U isn't shown.", "At a charge of +1, it has 1 Te at 1.67 Å. At a charge of −1, it has 2 Cd at 1.90 to 2.00 Å, and 2 Cd atoms have moved 0.7 to 0.8 Å towards it.", "With the Fermi level at the valence-band top, the formation energy is 5.44 eV at a charge of −2. By these runs that charge is never stable, and in a larger cell the defect may not keep it.", "The level (+1/−1) lies so near the conduction-band bottom that the charge −1 may not be stable. Only its likeliest places were calculated, so a lower one may have been missed. Only the nearest neighbours are listed, so longer bonds may be left out."]}, "run_times": {"this_property": ["Our DFT code, r²SCAN single point, 2 runs (8 atoms): 8 s (32 k-points) and 12 s (128 k-points) on 4 vCPUs (AMD EPYC).", "Our DFT code, r²SCAN single point with band energies, 3 runs (8 atoms): from 11 s (100 k-points, bands at 3 k-points) to 29 s (100 k-points, bands at 63 k-points) on 4 vCPUs (AMD EPYC), summing to 52 s.", "Our DFT code, HSE06 single point (8 atoms, 50 k-points): 45 s on 16 vCPUs (AMD EPYC).", "Our DFT code, r²SCAN DFPT Γ-point phonons, permittivity and Born charges with their ground state (8 atoms, 128 k-points, further k-points of its own for the field's response): 83 s on 16 vCPUs (AMD EPYC).", "pydefect, finite-size charge corrections, 22 runs: 2 s each on 4 vCPUs (Intel Xeon), summing to 44 s.", "Its runs, timed or not, include those on the perfect crystal, and any on an element, but not those behind its hull of competing phases."]}}